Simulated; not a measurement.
{"formula": "CaNb2Ir2", "space_group": "I4/mmm", "property": "relaxed structure and formation energy", "method": {"name": "r²SCAN", "program": "dft", "known_error": "On alloys and other crystals with few anions or none in our tests, it missed measured formation enthalpies by 0.05 eV per atom and volumes by 1.5% on average. Its competing phases and elements may have used any of our builds. Put on one zero, their energies agreed within 0.13 meV per atom in nine of ten, but about one magnetic run in fifty ended in another state."}, "notes": ["A learned potential took the relaxation's first steps, and DFT finished it. No distortion of lower symmetry was looked for, except any that an order of spins or orbitals brings, so the crystal may be unstable against one.", "The values with spin–orbit coupling rest on a further run, with no atom moved. All the others leave it out.", "The hull is built from a list of measured and predicted phases of these elements, in the same method. Most of those were relaxed by a learned potential and then loosely by DFT, which in a few left the potential's cell as it was.", "In our tests the cohesive energies of 22 transition metals missed by 0.4 eV per atom on average, and a compound carries its elements' errors in proportion.", "The states at the Fermi level are averaged over about 0.1 eV.", "The formation energy is relative to fcc Ca, bcc Nb and fcc Ir.", "Our list of phases has no other structure of this formula, so none was compared."], "structure": {"cell": {"a": 4.459, "c": 10.358}, "sites": [["Ca", "2a", 0, 0, 0], ["Nb", "4d", 0, 0.5, 0.25], ["Ir", "4e", 0, 0, 0.3748]], "relaxed_in": "r²SCAN", "before_relaxation": {"source": "a calculated one from the Open Quantum Materials Database", "space_group": "I4/mmm", "cell": {"a": 4.473, "c": 10.435}, "sites": [["Ca", "2a", 0, 0, 0], ["Nb", "4d", 0, 0.5, 0.25], ["Ir", "4e", 0, 0, 0.3752]]}}, "values": {"formation_energy_eV_per_atom": -0.551, "energy_above_hull_meV_per_atom": 0, "cohesive_energy_eV_per_atom": 6.39, "band_gap_eV": 0.0, "states_at_fermi_level_per_eV_per_atom": 0.53, "unenhanced_sommerfeld_coefficient_mJ_per_K2_per_mol_of_atoms": 1.26, "density_g_per_cm3": 9.84, "volume_Å3_per_atom": 20.6, "magnetic_order": "none", "formation_energy_with_spin_orbit_eV_per_atom": -0.553, "band_gap_with_spin_orbit_eV": 0.0, "states_at_fermi_level_with_spin_orbit_per_eV_per_atom": 0.54, "dimensions_of_bonding": 3, "is_polar": false, "nearest_neighbours_Å": {"Nb–Ir": 2.58, "Ca–Ir": 3.41}, "neighbours": {"Ca": "8 Ir at 3.41 Å and 8 Nb at 3.42 Å", "Nb": "4 Ir at 2.58 Å, 4 Nb at 3.15 Å and 4 Ca at 3.42 Å [distorted cuboctahedron]", "Ir": "4 Nb at 2.58 Å, 1 Ir at 2.59 Å and 4 Ca at 3.41 Å"}, "lowest_mixture_of_other_formulas": [{"formula": "Ca2NbIr3", "space_group": "P6_3/mmc", "share_of_atoms": 0.6, "formation_energy_eV_per_atom": -0.58, "structure_is_by_analogy": true}, {"formula": "Nb3Ir", "space_group": "Pm-3n", "share_of_atoms": 0.4, "formation_energy_eV_per_atom": -0.487, "structure_is_from": "the Materials Project"}], "energy_above_that_mixture_meV_per_atom": -8}, "notes_on_the_results": {"notes": ["The relaxed crystal is itself among the listed phases, one from OQMD.", "No lower state came from starting with parallel spins."]}, "run_times": {"relaxation_and_ground_state": ["The learned potential PET-MAD, first guess at the structure, which DFT may not use (5 atoms): 12 s on 4 vCPUs (Intel Xeon).", "r²SCAN single point, 5 runs (5 atoms): from 6 s (400 k-points, light settings) to 21 s (864 k-points) on 4 vCPUs, summing to 69 s.", "r²SCAN relaxation (5 atoms, 400 k-points, 5 steps): 12 s on 4 vCPUs (Intel Xeon 6975P-C).", "r²SCAN single point with band energies (5 atoms, 512 k-points, bands at 199 k-points): 11 s on 4 vCPUs (AMD EPYC 9R45).", "r²SCAN single point with density of states (5 atoms, 243 k-points, 1,944-point k-mesh for the density of states): 12 s on 4 vCPUs (Intel Xeon 6975P-C).", "r²SCAN+SOC single point with density of states (5 atoms, 243 k-points, 1,944-point k-mesh for the density of states): 33 s on 4 vCPUs (Intel Xeon 6975P-C).", "Together these used 9.9 vCPU-minutes."]}}